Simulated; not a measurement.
{"series": "Loss of Et from PbEtₙ as a radical, in the gas", "what_changes": "the number of ligands, n", "about": "These values are gathered from the members' own records, and the series may have further members that aren't given here. A pair of members is compared in the methods that have both. The methods disagree on it if two put it in opposite orders, each by more than any stated margin, and it's otherwise too close to tell if one is within that margin. Signs are counted likewise. A percentage is null where the mean size is within the margin. Agreement between methods doesn't show that they're right.", "quantities": [{"quantity": "the reaction's enthalpy at 298 K, in kJ/mol", "methods_and_checks": ["Single points, in Gaussian bases, on PBE0-D3(BJ) structures, with shared vibrational and spin–orbit terms. CCSD(T) is in a triple-zeta basis, with MP2's correction to quadruple zeta. A member may never have been made. The check that follows covers only the members that are marked as within it. On 36 measured main-group bond enthalpies (nearly all to H, halogens or alkyls, and none of them to Ga or In), ωB97M-V is off by a mean of 10 kJ/mol (3.1%), and passes the marks that were set beforehand."], "members": [{"member": "PbEt4", "note": "It's within the check.", "ωB97M-V": 217.3, "PBE0-D3(BJ)": 204.7, "r²SCAN-D4": 181.3, "ωB97M(2)": 223.9, "CCSD(T)": 220.1}, {"member": "PbEt3", "note": "It's within the check.", "ωB97M-V": 90.5, "PBE0-D3(BJ)": 90.3, "r²SCAN-D4": 84.8, "ωB97M(2)": 92.4, "CCSD(T)": 88.8}, {"member": "PbEt2", "note": "It's within the check.", "ωB97M-V": 161.5, "PBE0-D3(BJ)": 156.1, "r²SCAN-D4": 142.5, "ωB97M(2)": 166.5, "CCSD(T)": 165.2}, {"member": "PbEt", "note": "It's within the check. Pb has a degenerate ground state, whose spin–orbit lowering (about 110 kJ/mol to first order) is treated only roughly, and may be missed in part or wholly. Every method shares that error.", "ωB97M-V": 121.9, "PBE0-D3(BJ)": 118.9, "r²SCAN-D4": 106.2, "ωB97M(2)": 125.6, "CCSD(T)": 123.5}], "agreement": {"margin": 4.0, "all methods": {"on_each_member's_sign": {"agree": 4, "disagree": 0}, "on_each_pair's_order": {"agree": 6, "disagree": 0}}, "PBE0-D3(BJ) against ωB97M-V": {"on_each_member's_sign": {"agree": 4, "disagree": 0}, "on_each_pair's_order": {"agree": 6, "disagree": 0}, "mean_difference": -5.3, "mean_absolute_difference_as_percent_of_the_mean_size": 3.6, "mean_absolute_difference_in_changes_between_members_as_percent_of_their_mean_size": 9.4}, "r²SCAN-D4 against ωB97M-V": {"on_each_member's_sign": {"agree": 4, "disagree": 0}, "on_each_pair's_order": {"agree": 6, "disagree": 0}, "mean_difference": -19.1, "mean_absolute_difference_as_percent_of_the_mean_size": 12.9, "mean_absolute_difference_in_changes_between_members_as_percent_of_their_mean_size": 22.4}, "ωB97M(2) against ωB97M-V": {"on_each_member's_sign": {"agree": 4, "disagree": 0}, "on_each_pair's_order": {"agree": 6, "disagree": 0}, "mean_difference": 4.3, "mean_absolute_difference_as_percent_of_the_mean_size": 2.9, "mean_absolute_difference_in_changes_between_members_as_percent_of_their_mean_size": 3.7}, "CCSD(T) against ωB97M-V": {"on_each_member's_sign": {"agree": 4, "disagree": 0}, "on_each_pair's_order": {"agree": 6, "disagree": 0}, "mean_difference": 1.6, "mean_absolute_difference_as_percent_of_the_mean_size": 1.7, "mean_absolute_difference_in_changes_between_members_as_percent_of_their_mean_size": 4.1}}}, {"quantity": "the length of the bond that breaks, in Å", "methods_and_checks": ["Relaxed in PBE0-D3(BJ), in the DFT code. On 33 measured gas-phase bond lengths, PBE0-D3(BJ) is off by a mean of 0.009 Å (0.5%), and passes the marks that were set beforehand."], "members": [{"member": "PbEt4", "PBE0-D3(BJ)": 2.246}, {"member": "PbEt3", "PBE0-D3(BJ)": 2.283}, {"member": "PbEt2", "PBE0-D3(BJ)": 2.288}, {"member": "PbEt", "PBE0-D3(BJ)": 2.29}]}]}